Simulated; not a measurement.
{"formula": "RbMgBO3", "space_group": "P2_13", "property": "orbital make-up of the electronic states", "method": {"name": "r²SCAN, with Löwdin's projections of the states", "program": "our DFT code", "known_error": "In our tests on 61 crystals, our DFT code and VASP agreed within 0.05 eV on a centre and 1 point on a share nine times in ten, but another choice of orbitals often changes a share by 10 to 60% of itself, and typically moves a centre by 0.1 eV, or by 0.3 for an early metal's d and 0.7 for a metal's p."}, "notes": ["Our DFT code projects the states on free atoms' orbitals, made orthogonal by Löwdin's method, and our own script averages over energy, so counts and shares are approximate.", "A shell's centre is the mean energy of the middle 80% of its filled states, over all its element's atoms, and its marks are the means around their 10% and 90% points. Its count includes its share of the bonds, so a formally empty shell has one too.", "What a shell has below the lowest energy that is counted, as in the 2s bands of N, O and F, is left out, so its count can be short.", "Energies are from the valence-band top, and states are counted down to −12 eV, or −17 for Rb 4p. A shell may have gaps between its marks, so its centre is a mean and needn't be a level. Weight in a distant band can pull a mark far out, and the centre too.", "The shares of the highest filled and the lowest empty state are means over any states that are degenerate with them. Those within 0.3 eV can differ, since a flatter band nearby can outweigh that state.", "These states are calculated without spin–orbit coupling, which would split Rb 4p.", "The remaining notes are on the crystal's structure and ground state.", "The gap in r²SCAN is typically 20 to 30% too narrow, by our tests."], "caution": "Some of these results are doubtful; see the notes after them.", "values": {"filled_shells": {"Rb 4p": {"electrons_per_atom": 6.0, "centre_eV": -8.63, "lower_mark_eV": -8.8, "upper_mark_eV": -8.1}, "B 2p": {"electrons_per_atom": 1.1, "centre_eV": -3.59, "lower_mark_eV": -4.8, "upper_mark_eV": -3.0}, "O 2p": {"electrons_per_atom": 5.2, "centre_eV": -2.02, "lower_mark_eV": -4.5, "upper_mark_eV": -0.4}}, "shares_within_0.3_eV_of_the_valence_band_top_percent": {"O 2p": 98, "the rest": 2}, "shares_within_0.3_eV_of_the_conduction_band_bottom_percent": {"O 2p": 2, "B 2p": 1, "the rest": 96}, "shares_of_the_highest_filled_state_percent": {"O 2p": 98, "the rest": 1}, "shares_of_the_lowest_empty_state_percent": {"B 2p": 1, "O 2p": 1, "the rest": 98}}, "structure": {"cell": {"a": 6.936}, "sites": [["Rb", "4a", 0.1079, 0.1079, 0.1079], ["Mg", "4a", 0.39, 0.39, 0.39], ["B", "4a", 0.8531, 0.8531, 0.8531], ["O", "12b", 0.0002, 0.347, 0.7797]], "relaxed_in": "r²SCAN", "starting_structure": "a calculated one from the Materials Project"}, "ground_state": {"method": "r²SCAN", "program": "our DFT code", "energy_above_hull_meV_per_atom": 0, "magnetic_order": "none"}, "notes_on_the_results": {"notes": ["The highest energy at which Rb 4p holds most of the states is −8.46 eV, and the next band begins 3.50 eV above that.", "The rest of the states lies in shells that aren't named, such as most elements' outer s, or in no orbital, as between the atoms. At the conduction-band bottom it is so large that the named shells are a poor description. Most metals' empty p shells aren't projected on, so their neighbours' counts and shares take in part of that weight."]}, "run_times": {"this_property": ["Our DFT code, r²SCAN single point with density of states (24 atoms, 4×4×4 k-mesh, 8×8×8 k-mesh for the density of states): 33 s on 16 vCPUs (AMD EPYC)."]}}